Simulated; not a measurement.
{"material": "Cmcm SrSn(010) on P6₃/mmc Os(10-11)", "family": "joints between two conductors", "design": {"substrate": "Os", "film": "SrSn", "fit": 1}, "method": "One abrupt interface between two stoichiometric slabs in vacuum, at 0 K, with the film strained to the substrate. Indices are on the axes of each space group's standard setting. Each crystal was relaxed beforehand in r²SCAN+rVV10 in VASP. The learned potential PET-MAD ranked its faces and endings, and with D3 chose the arrangement, and but for magnetic metals and some other magnets set the film's thinning and inner displacements and each slab's far face, which DFT holds as they are. r²SCAN+rVV10 in our DFT code (PAW, 480 eV, dipole correction) relaxed up to 6 Å on each side of the interface, and the same atoms of each slab alone, for up to three pairs of endings. The values are those of the pair with the highest work of separation less the cost of its two cuts, which is the potential's less what the bare slabs gain in DFT.", "check_against_measurements": {"summary": "The works were compared with published values for 30 pairs. The 6 pairs of solid elements, whose values rest on estimated surface energies, were 0.27 J/m² off (root mean square), but the 24 of a metal on a carbide, nitride or boride, mostly measured as liquid drops and then raised by 28% (the median by which the solid metals' calculated surface energies exceed their liquids' measured surface tensions), were 1.3 J/m² too high on average, and their differences hardly beat predicting none (1.15 against 1.26 J/m²). The work functions of 41 faces, nearly all of elements, were 0.31 eV off, and 0.11 eV too low on average. Works between other compounds, and the distance, are unchecked. About a fifth of the library was added after this comparison: most of its magnets, ordered alloys and semimetals, every crystal of over 24 atoms, and those with Pr, Nd or a noble gas.", "properties": {"work of separation": {"bar": "missed, with an error in a change of 1.18 J/m², against a bar of 0.45 and 1.44 for predicting no change", "least_change_taken_as_resolved": "1.45 J/m²"}, "contact potential": {"bar": "missed, with an error in a change of 0.41 eV, against a bar of 0.30 and 0.82 for predicting no change", "least_change_taken_as_resolved": "0.45 eV"}}}, "warnings": ["Nothing tests how far the two crystals would react in time, or whether this interface could be grown. Other faces, endings or oxygen contents can give very different values."], "caution": "Some of these results are doubtful; see the notes after them.", "substrate": {"formula": "Os", "space_group": "P6_3/mmc", "lattice_lengths_A": [2.728, 2.728, 4.315], "face": "(10-11)", "cells_in_the_ending": 1, "outer_planes_before_relaxing": "Os, Os at 0.3 Å, Os at 2.1 Å, Os at 2.4 Å", "bare_work_function_eV": 5.41}, "film": {"formula": "SrSn", "space_group": "Cmcm", "lattice_lengths_A": [5.071, 12.067, 4.5], "face": "(010)", "cells_in_the_ending": 1, "outer_planes_before_relaxing": "Sr, Sn at 0.7 Å, Sn at 2.6 Å", "on_the_relaxed_bare_face": "each element's outermost atom lies at a depth of 0.0 Å for Sr and 0.5 Å for Sn", "note": "The lattice lengths are the unstrained crystal's, and the bare levels the strained film's.", "bare_work_function_eV": 2.19}, "fit": "4 cells of SrSn(010) on 7 of Os(10-11), with [100] along [2-1-1-3], in 94.0 Å² and 116 atoms; the film is strained by +2.3% and +0.7% in the plane and −0.6% along its normal", "values": {"work_of_separation_J_per_m2": 2.12, "shortest_distance_across_A": 2.75, "contact_potential_eV": -3.22}, "standard_errors": {}, "definitions": {"work_of_separation_J_per_m2": "The energy to part the interface into two relaxed slabs, with the film still strained.", "shortest_distance_across_A": "The shortest distance between an atom of the substrate and one of the film.", "contact_potential_eV": "The film's work function less the substrate's, on the bare faces that join."}, "search": ["the learned potential PET-MAD, with D3's dispersion, relaxed 32 placings, and has a work of separation of 2.00 J/m² for this one", "Os ends, before relaxing and in one cell of its face, in Os, Os at 0.3 Å, Os at 2.1 Å, Os at 2.4 Å", "SrSn ends, before relaxing and in one cell of its face, in Sr, Sn at 0.7 Å, Sn at 2.6 Å"], "other_endings": [], "bonding": "shortest distance across 2.75 Å (Sn–Os, the film's atom first); contacts within 1.17 times their covalent radii and 0.7 Å of both atoms' shortest: Sn–Os 10.6 per nm² at 2.75–3.03 Å, Sr–Os 11.7 per nm² at 2.83–3.40 Å", "structure": {"cell_A": [[1.364, 4.919, 0.0], [-17.735, 4.919, 0.0], [0.0, 0.0, 35.84]], "symbols": "Os Os Os Os Os Os Os Os Os Os Os Os Os Os Os Os Os Os Os Os Os Os Os Os Os Os Os Os Os Os Os Os Os Os Os Os Os Os Os Os Os Os Os Os Os Os Os Os Os Os Os Os Os Os Os Os Os Os Os Os Os Os Os Os Os Os Os Os Os Os Os Os Os Os Os Os Os Os Os Os Os Os Os Os Sr Sn Sn Sr Sr Sn Sn Sr Sr Sn Sn Sr Sr Sn Sn Sr Sr Sn Sn Sr Sr Sn Sn Sr Sr Sn Sn Sr Sr Sn Sn Sr", "substrate_atoms": 84, "positions_from_the_learned_potential_A": [[-16.37, 4.76, 6.98], [-13.64, 7.45, 7.27], [-15.01, 5.85, 8.96], [-15.0, 8.51, 9.27], [-13.64, 7.01, 11.04], [-15.01, 4.74, 11.4], [-15.0, 8.14, 13.1], [-13.64, 5.86, 13.46], [-15.01, 4.37, 15.21], [-15.0, 7.01, 15.53], [-13.65, 5.42, 17.24], [-13.68, 8.11, 17.54], [-13.64, 4.76, 6.98], [-10.91, 7.45, 7.27], [-12.28, 5.85, 8.96], [-12.28, 8.51, 9.27], [-10.91, 7.01, 11.04], [-12.28, 4.74, 11.4], [-12.28, 8.13, 13.12], [-10.92, 5.85, 13.46], [-12.27, 4.37, 15.25], [-12.27, 7.02, 15.59], [-10.9, 5.42, 17.31], [-10.91, 8.08, 17.59], [-10.91, 4.76, 6.98], [-8.18, 7.45, 7.27], [-9.55, 5.85, 8.96], [-10.91, 3.59, 9.27], [-8.19, 7.01, 11.04], [-9.55, 4.74, 11.4], [-10.92, 3.21, 13.11], [-8.19, 5.86, 13.47], [-9.57, 4.34, 15.21], [-9.58, 7.0, 15.56], [-8.17, 5.4, 17.15], [-9.54, 3.16, 17.56], [-8.18, 4.76, 6.98], [-6.82, 2.53, 7.27], [-6.82, 5.85, 8.96], [-8.18, 3.59, 9.27], [-6.82, 2.09, 11.04], [-6.82, 4.74, 11.4], [-8.19, 3.21, 13.11], [-5.46, 5.86, 13.45], [-6.8, 4.35, 15.22], [-6.81, 7.02, 15.56], [-5.48, 5.4, 17.24], [-6.83, 3.15, 17.66], [-5.46, 4.76, 6.98], [-4.09, 2.53, 7.27], [-4.09, 5.85, 8.96], [-5.45, 3.59, 9.27], [-4.09, 2.09, 11.04], [-4.09, 4.74, 11.4], [-5.46, 3.21, 13.1], [-2.73, 5.86, 13.46], [-4.1, 4.36, 15.2], [-5.47, 2.08, 15.56], [-2.74, 5.41, 17.24], [-4.11, 3.15, 17.52], [0.0, 4.76, 6.98], [-16.37, 7.45, 7.27], [0.0, 0.94, 8.96], [0.0, 3.59, 9.27], [-16.37, 7.01, 11.04], [-16.37, 9.66, 11.4], [0.0, 3.22, 13.11], [-16.37, 5.86, 13.45], [-16.36, 9.31, 15.2], [0.0, 2.11, 15.57], [-16.36, 5.51, 17.29], [-16.33, 8.16, 17.48], [-2.73, 4.76, 6.98], [-1.36, 2.53, 7.27], [-2.73, 0.94, 8.96], [-2.73, 3.59, 9.27], [-1.36, 2.09, 11.04], [-1.36, 4.74, 11.4], [-2.73, 3.21, 13.11], [-1.36, 0.94, 13.45], [-1.36, 4.38, 15.21], [-2.72, 2.09, 15.54], [-1.36, 0.5, 17.27], [-1.38, 3.18, 17.56], [-6.72, 2.41, 28.86], [-8.26, 5.48, 28.36], [-6.04, 4.87, 26.42], [-8.94, 3.02, 25.72], [-6.08, 5.0, 23.08], [-9.03, 3.12, 22.31], [-6.78, 2.6, 20.44], [-8.19, 5.61, 19.95], [-11.15, 3.64, 28.86], [-12.69, 6.71, 28.36], [-10.48, 6.1, 26.42], [-13.37, 4.25, 25.72], [-10.53, 6.1, 23.03], [-13.39, 4.2, 22.17], [-11.02, 3.8, 20.01], [-12.61, 6.63, 19.95], [-15.59, 4.87, 28.86], [0.61, 3.02, 28.36], [-14.91, 7.33, 26.42], [-0.07, 0.56, 25.72], [-14.9, 7.2, 23.04], [0.02, 0.32, 22.33], [-15.7, 4.65, 19.89], [0.4, 2.76, 20.13], [-2.29, 1.18, 28.86], [-3.83, 4.25, 28.36], [-1.61, 3.64, 26.42], [-4.51, 1.79, 25.72], [-1.6, 3.65, 23.07], [-4.5, 1.97, 22.33], [-2.7, 1.58, 19.42], [-4.0, 4.58, 20.1]], "relaxed_positions_A": [[-16.37, 4.76, 6.98], [-13.64, 7.45, 7.27], [-15.01, 5.85, 8.96], [-15.0, 8.51, 9.27], [-13.64, 7.01, 11.04], [-15.01, 4.74, 11.4], [-14.99, 8.15, 13.11], [-13.63, 5.87, 13.46], [-15.0, 4.38, 15.2], [-15.0, 7.0, 15.54], [-13.64, 5.46, 17.23], [-13.67, 8.15, 17.51], [-13.64, 4.76, 6.98], [-10.91, 7.45, 7.27], [-12.28, 5.85, 8.96], [-12.28, 8.51, 9.27], [-10.91, 7.01, 11.04], [-12.28, 4.74, 11.4], [-12.27, 8.14, 13.12], [-10.91, 5.86, 13.46], [-12.27, 4.38, 15.22], [-12.27, 7.0, 15.59], [-10.89, 5.45, 17.31], [-10.91, 8.12, 17.55], [-10.91, 4.76, 6.98], [-8.18, 7.45, 7.27], [-9.55, 5.85, 8.96], [-10.91, 3.59, 9.27], [-8.19, 7.01, 11.04], [-9.55, 4.74, 11.4], [-10.91, 3.21, 13.11], [-8.18, 5.86, 13.46], [-9.56, 4.36, 15.2], [-9.57, 7.0, 15.56], [-8.17, 5.43, 17.14], [-9.53, 3.18, 17.55], [-8.18, 4.76, 6.98], [-6.82, 2.53, 7.27], [-6.82, 5.85, 8.96], [-8.18, 3.59, 9.27], [-6.82, 2.09, 11.04], [-6.82, 4.74, 11.4], [-8.18, 3.22, 13.11], [-5.46, 5.86, 13.45], [-6.81, 4.36, 15.19], [-6.82, 7.02, 15.54], [-5.48, 5.45, 17.21], [-6.81, 3.21, 17.66], [-5.46, 4.76, 6.98], [-4.09, 2.53, 7.27], [-4.09, 5.85, 8.96], [-5.45, 3.59, 9.27], [-4.09, 2.09, 11.04], [-4.09, 4.74, 11.4], [-5.46, 3.22, 13.11], [-2.73, 5.87, 13.46], [-4.1, 4.37, 15.18], [-5.45, 2.09, 15.55], [-2.73, 5.46, 17.22], [-4.11, 3.22, 17.5], [0.0, 4.76, 6.98], [-16.37, 7.45, 7.27], [0.0, 0.94, 8.96], [0.0, 3.59, 9.27], [-16.37, 7.01, 11.04], [-16.37, 9.66, 11.4], [0.01, 3.23, 13.11], [-16.36, 5.87, 13.44], [-16.36, 9.32, 15.18], [0.01, 2.11, 15.57], [-16.35, 5.56, 17.27], [-16.33, 8.22, 17.45], [-2.73, 4.76, 6.98], [-1.36, 2.53, 7.27], [-2.73, 0.94, 8.96], [-2.73, 3.59, 9.27], [-1.36, 2.09, 11.04], [-1.36, 4.74, 11.4], [-2.72, 3.23, 13.11], [-1.36, 0.95, 13.45], [-1.35, 4.39, 15.2], [-2.71, 2.11, 15.54], [-1.36, 0.54, 17.24], [-1.37, 3.24, 17.54], [-6.73, 2.46, 28.87], [-8.27, 5.53, 28.37], [-6.05, 4.91, 26.43], [-8.95, 3.07, 25.74], [-6.1, 5.06, 23.07], [-9.02, 3.19, 22.32], [-6.8, 2.67, 20.43], [-8.19, 5.71, 19.96], [-11.16, 3.69, 28.87], [-12.7, 6.76, 28.37], [-10.48, 6.14, 26.43], [-13.38, 4.3, 25.74], [-10.53, 6.17, 23.0], [-13.4, 4.29, 22.18], [-11.0, 3.9, 19.91], [-12.6, 6.71, 19.93], [-15.59, 4.92, 28.87], [0.6, 3.07, 28.37], [-14.92, 7.37, 26.43], [-0.08, 0.61, 25.74], [-14.89, 7.24, 23.02], [0.03, 0.34, 22.36], [-15.73, 4.63, 19.81], [0.43, 2.68, 20.08], [-2.29, 1.23, 28.87], [-3.83, 4.3, 28.37], [-1.62, 3.68, 26.43], [-4.51, 1.84, 25.74], [-1.62, 3.68, 23.0], [-4.56, 2.02, 22.35], [-2.71, 1.61, 19.39], [-4.02, 4.63, 20.09]], "largest_force_eV_per_A": 0.024}, "notes_on_the_results": {"warnings": ["The crystals have begun to react or mix, and the values include that. These atoms have lost at least half of their shortest bonds to their own crystal, and are bonded to the other: 1 Sn of SrSn (from Sn to Os)."]}, "run_times": ["structure search with the learned potential PET-MAD and D3 (116 atoms): 171 s on 16 vCPUs (AMD EPYC).", "r²SCAN+rVV10 relaxation of a slab in our DFT code, 2 runs (84 to 116 atoms): 280 to 530 s each on 16 vCPUs (Intel Xeon).", "r²SCAN+rVV10 single point of a slab in our DFT code, 2 runs (84 to 116 atoms): 107 to 477 s each on 16 vCPUs (Intel Xeon).", "r²SCAN+rVV10 relaxation of a slab in our DFT code (32 atoms): 242 s on 16 vCPUs (Intel Xeon).", "r²SCAN+rVV10 single point of a slab in our DFT code (32 atoms): 145 s on 16 vCPUs (Intel Xeon)."]}